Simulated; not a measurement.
{"formula": "NaLuS2", "space_group": "R-3m", "property": "point defect", "of": {"defect": "Lu on Na's site"}, "method": {"name": "r²SCAN supercell at one k-point, searched from several starting structures in PBEsol, corrected for its size, and set against HSE06's band edges", "program": "VASP 6.6.1, with our DFT code for the band edges and the permittivity, and pydefect 0.10.1 for the correction"}, "notes": ["Charges from +2 to 0 were calculated, in a supercell of 48 atoms whose images lie 10.4 Å apart. There, at one mean-value k-point, away from Γ, VASP relaxed ten defect structures with PBEsol, and then, with r²SCAN, the best at each charge that the defect held. A relaxation stops, often at its first step in the second functional, once it is predicted to gain under 4 meV more in the first or 8 meV in the second, and that gain is counted. One that runs out of steps may have up to 50 meV left. The size correction (after Kumagai and Oba) uses a static permittivity of 8.2 to 14.1 by axis.", "The remaining notes are on the crystal's structure and ground state.", "The gap in r²SCAN is typically 20 to 30% too narrow, by our tests."], "caution": "Some of these results are doubtful; see the notes after them.", "structure": {"cell": {"a": 3.886, "c": 19.825}, "sites": [["Na", "3a", 0, 0, 0], ["Lu", "3b", 0, 0, 0.5], ["S", "6c", 0, 0, 0.2414]], "relaxed_in": "r²SCAN", "starting_structure": "a measured one from the Crystallography Open Database"}, "values": {"host_band_gap_eV": 3.28, "stable_charges": [2, 1, 0], "further_charges_may_be_stable": true, "transition_levels": [{"charges": "+2/+1", "above_valence_band_eV": 3.08, "below_conduction_band_eV": 0.2, "kind": "shallow donor"}, {"charges": "+1/0", "above_valence_band_eV": 3.23, "below_conduction_band_eV": 0.05, "kind": "shallow donor"}], "formation_energy_with_fermi_level_at_valence_band_top_eV": {"+2": -5.3, "+1": -2.22, "0": 1.01}, "formation_energy_with_fermi_level_in_mid_gap_eV": -2.02, "growth_for_these_energies": {"favours_the_defect": "most", "chemical_potentials_from_elements_at_0_K_eV": {"Lu": 0.0, "Na": -0.15}, "in_equilibrium_with": ["solid LuS from the Materials Project"]}, "opposite_growth": {"chemical_potentials_from_elements_at_0_K_eV": {"Lu": -6.2, "Na": -1.81}, "in_equilibrium_with": ["solid Na₂S₂ from the Materials Project"], "adds_to_formation_energy_eV": 4.55}}, "ground_state": {"method": "r²SCAN", "program": "our DFT code", "energy_above_hull_meV_per_atom": 0, "magnetic_order": "none"}, "notes_on_the_results": {"notes": ["Aligned by the mean electrostatic potential, HSE06's valence-band top lies 0.40 eV below r²SCAN's, and its conduction-band bottom 0.20 eV above r²SCAN's, whose gap is 2.68 eV with the supercell's settings. Unless it is said below, a deep level stays put while those edges move, so its depth changes by that edge's shift.", "The level (+2/+1) is shallow: no deeper state of its electron was found by a search that began in PBEsol, and a hydrogen-like model with a calculated band mass of 0.52 free-electron masses binds it by roughly 0.2 eV. The level (+1/0) is shallow: no deeper state of its electron was found by a search that began in PBEsol, and a hydrogen-like model with a calculated band mass of 0.52 free-electron masses binds it by roughly 0.05 eV.", "At a charge of +2, it has 6 S at 2.75 Å, where Na had 6 S at 2.89 Å.", "No run was made at a negative charge, since the search stops where PBEsol shows no level of the defect's own for more electrons, so such a state isn't ruled out.", "With the Fermi level less than 2.65 eV above the valence-band top its energy is below zero, so it would form until it had pushed the Fermi level back.", "Only the nearest neighbours are listed, so longer bonds may be left out. HSE06 often makes so wide a gap too narrow, by a few tenths of an eV or, in the widest, by over 2 eV, so levels may lie further from one edge or both than is given, and one just inside the true gap may be missed. The edges' error also passes into the formation energies of charged states, and of those with a shallow or localised carrier."], "on_the_method": {"known_error": "This sort of defect wasn't checked systematically, but donors' levels deeper than 0.1 eV were 0.4 eV from measured ones on average, and anion vacancies' 0.6 eV; formation energies were 0.5 eV off for Schottky and Frenkel pairs, nearly all in halides, and a like calculation of neutral oxygen vacancies was 0.8 eV off."}}, "run_times": {"this_property": ["Our DFT code, r²SCAN single point (4 atoms, 108 k-points): 4 s on 4 vCPUs (Intel Xeon).", "Our DFT code, HSE06 single point (4 atoms, 108 k-points): 8 s on 16 vCPUs (AMD EPYC).", "Our DFT code, r²SCAN single point with band energies (4 atoms, 256 k-points, bands at 4 k-points): 8 s on 4 vCPUs (Intel Xeon).", "Our DFT code, r²SCAN DFPT Γ-point phonons, permittivity and Born charges with their ground state (4 atoms, 108 k-points, further k-points of its own for the field's response): 42 s on 4 vCPUs (Intel Xeon).", "pydefect, finite-size charge corrections, 6 runs: 2 to 4 s each on 4 vCPUs, summing to 14 s.", "Its runs, timed or not, include those on the perfect crystal, and any on an element, but not those behind its hull of competing phases."]}}